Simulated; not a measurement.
{"formula": "CaAlSiN3", "space_group": "Cc", "property": "relaxed structure and ground state", "method": {"name": "MS2", "program": "VASP 6.6.1", "in_general": "The crystal is relaxed with density functional theory in VASP, a plane-wave PAW code, using MS2, a meta-GGA functional, with spin. DFT starts from a learned potential's guess (PET-MAD or PET-OMat) where that lies near the starting structure, and from the starting structure too where the guess goes far. A few collinear magnetic orders are tried wherever a moment survives, and the relaxation keeps the starting symmetry unless such an order lowers it. All this is at 0 K, for perfectly ordered crystals, without zero-point energy, spin–orbit coupling, a Hubbard U or long-range dispersion forces. VASP gives the energies, forces and stresses, and our own optimiser moves the atoms and the cell, with the stress corrected for the finite cutoff. In our tests, runs on one structure settled in states up to 0.17 eV per atom apart, and volumes were up to 8% too small.", "caveats": ["Al and Si are usually mixed on one site. Here they are ordered, in Cc."]}, "values": {"volume_Å3_per_atom": 11.65, "density_g_per_cm3": 3.26, "formation_energy_eV_per_atom": -1.385, "band_gap_eV": 3.69, "least_direct_gap_eV": 3.72, "magnetic_order": "none"}, "structure": {"cell": {"a": 9.841, "b": 5.647, "c": 5.032, "beta": 90.14}, "sites": [["Ca", "4a", 0, 0.1875, 0], ["Al", "4a", 0.1765, 0.3409, 0.4675], ["Si", "4a", 0.328, 0.1566, 0.9725], ["N", "4a", -0.005, 0.254, 0.5074], ["N", "4a", 0.2167, 0.3605, 0.1043], ["N", "4a", 0.2918, 0.1155, 0.6306]], "relaxed_in": "MS2", "starting_structure": "a guess, made by putting its elements into the structure of NaSi2N3 from the Materials Project", "before_relaxation": {"space_group": "Cc", "cell": {"a": 9.791, "b": 5.683, "c": 5.047, "beta": 90}, "sites": [["Ca", "4a", 0, 0.1641, 0], ["Al", "4a", 0.1707, 0.3461, 0.4715], ["Si", "4a", 0.3293, 0.1539, 0.9715], ["N", "4a", 0, 0.2733, 0.5141], ["N", "4a", 0.2191, 0.3747, 0.124], ["N", "4a", 0.2809, 0.1253, 0.624]]}}, "notes_on_the_results": {"notes": ["Relaxed CaAlSiN₃: space group Cc, 12 atoms in the primitive cell, 11.65 Å³ per atom, 3.26 g/cm³", "Neighbours: Ca has 6 N (5 at 2.40 to 2.58 and 1 at 3.15 Å), 1 Al at 3.05 Å and 4 Si at 3.05 to 3.27 Å [4 more N at 3.39 to 3.45 Å]. Al has 4 N (2 at 1.86, 1 at 1.87 and 1 at 1.89 Å) [AlN₄ tetrahedron, angles 105 to 114°]. Si has 4 N (1 at 1.72, 1 at 1.73 and 2 at 1.77 Å) [SiN₄ tetrahedron, angles 106 to 114°]. N1 has 1 Si at 1.73 Å, 1 Al at 1.86 Å (Si–N–Al 145°) and 4 Ca (3 at 2.49 to 2.58 and 1 at 3.15 Å). N2 has 1 Si at 1.72 Å, 2 Al at 1.86 and 1.87 Å and 1 Ca at 2.40 Å. N3 has 2 Si at 1.77 Å, 1 Al at 1.89 Å and 1 Ca at 2.42 Å. The shortest Si–Si distance is 3.08 Å, Al–Si 3.09 Å, Al–Al 3.09 Å and Ca–Ca 3.29 Å.", "Formation energy: −1.385 eV per atom, from fcc Ca (space group Fm-3m), fcc Al (space group Fm-3m), Si (space group Fd-3m) and N₂ molecules.", "Magnetism: no moments survive from a start with parallel spins.", "Band gap (MS2): 3.69 eV, indirect, from a point near k = (0, 0, 0.17) to Γ. At their nearest, the two edges' k-points lie 0.21 Å⁻¹ apart. The least direct gap is 3.72 eV, at Γ. Here k is in the reciprocal axes of the conventional cell."]}, "run_times": {"this_calculation": ["The learned potential PET-MAD, first guess at the structure, which DFT may not use (12 atoms): 11 s on 4 vCPUs (AMD EPYC).", "VASP, MS2 single point, 2 runs (12 atoms): 2.4 min (36 k-points, spin-polarised, light settings) and 3.0 min (144 k-points) on 4 vCPUs (AMD EPYC).", "The learned potential PET-OMat, finite-difference Hessian to precondition DFT's relaxation (12 atoms): 15 s on 4 vCPUs (AMD EPYC).", "VASP, MS2 relaxation (12 atoms, 36 k-points, 3 steps): 4.8 min on 4 vCPUs (AMD EPYC).", "VASP, MS2 single point with band energies (12 atoms, 72 k-points, bands at 136 k-points): 6.9 min on 4 vCPUs (AMD EPYC).", "Together these used 71 vCPU-minutes."]}}